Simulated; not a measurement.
{"formula": "SrZnBi2", "space_group": "Pnma", "property": "relaxed structure and formation energy", "method": {"name": "r²SCAN+rVV10", "program": "dft"}, "notes": ["A learned potential took the relaxation's first steps, and DFT finished it. No distortion of lower symmetry was looked for, except any that an order of spins or orbitals brings, so the crystal may be unstable against one.", "The hull is built from a list of measured and predicted phases of these elements, in the same method. Most of those were relaxed by a learned potential and then loosely by DFT, which in a few left the potential's cell as it was.", "Without spin–orbit coupling, which lowers free atoms of Tl, Pb, Bi and Po, the cohesive energy is too high.", "A label such as Bi1 counts that element's sites, in the structure's order.", "The formation energy is relative to fcc Sr (ferromagnetic in r²SCAN+rVV10, unlike the real metal; the moments lower that metal by about 8 meV per Sr atom), hcp Zn and rhombohedral Bi."], "values": {"formation_energy_eV_per_atom": -0.541, "energy_above_hull_meV_per_atom": 19, "cohesive_energy_eV_per_atom": 2.72, "band_gap_eV": 0.0, "states_at_fermi_level_per_eV_per_atom": null, "unenhanced_sommerfeld_coefficient_mJ_per_K2_per_mol_of_atoms": null, "density_g_per_cm3": 8.07, "volume_Å3_per_atom": 29.36, "magnetic_order": "none", "formation_energy_with_spin_orbit_eV_per_atom": -0.52, "band_gap_with_spin_orbit_eV": 0.0, "states_at_fermi_level_with_spin_orbit_per_eV_per_atom": 0.13, "dimensions_of_bonding": 3, "is_polar": false, "nearest_neighbours_Å": {"Zn–Bi": 2.85, "Bi–Bi": 3.08, "Sr–Bi": 3.45}, "neighbours": {"Sr": "8 Bi at 3.45 to 3.56 Å and 4 Zn (1 at 3.71 and 3 at 3.72 Å)", "Zn": "4 Bi (2 at 2.85, 1 at 2.86 and 1 at 2.87 Å), 4 Zn at 3.22 Å and 4 Sr (1 at 3.71 and 3 at 3.72 Å)", "Bi1": "4 Bi (2 at 3.08 and 2 at 3.38 Å) and 4 Sr (1 at 3.50, 1 at 3.55 and 2 at 3.56 Å)", "Bi2": "4 Zn (2 at 2.85, 1 at 2.86 and 1 at 2.87 Å) and 4 Sr at 3.45 Å"}, "lowest_mixture_of_other_formulas": [{"formula": "SrBi2", "space_group": "P2_1/m", "share_of_atoms": 0.691, "formation_energy_eV_per_atom": -0.726, "structure_is_by_analogy": true}, {"formula": "Sr4Zn51", "space_group": "R-3", "share_of_atoms": 0.27, "formation_energy_eV_per_atom": -0.218, "structure_is_from": "the Materials Project"}, {"formula": "Bi", "share_of_atoms": 0.039}], "energy_above_that_mixture_meV_per_atom": 19}, "structure": {"cell": {"a": 22.595, "b": 4.551, "c": 4.569}, "sites": [["Sr", "4c", 0.1199, 0.25, 0.2364], ["Zn", "4c", 0.2497, 0.25, 0.7348], ["Bi", "4c", 0.0011, 0.25, 0.7269], ["Bi", "4c", 0.326, 0.25, 0.2359]], "relaxed_in": "r²SCAN+rVV10", "before_relaxation": {"source": "a guess, made by putting other elements into another crystal's structure, and relaxing or resizing it with learned potentials", "space_group": "Pnma", "cell": {"a": 22.812, "b": 4.575, "c": 4.586}, "sites": [["Sr", "4c", 0.119, 0.25, 0.2426], ["Zn", "4c", 0.25, 0.25, 0.7433], ["Bi", "4c", 0.0004, 0.25, 0.735], ["Bi", "4c", 0.3252, 0.25, 0.2433]]}}, "notes_on_the_results": {"notes": ["The values with spin–orbit coupling rest on a further run, with no atom moved. All the others leave it out. In our tests on four compounds of Pb, formation energies lay 0.12 eV per atom below measured enthalpies on average without the coupling, and 0.03 below with it. The coupling's change in the states at the Fermi level is only rough, above all near a band's edge, since its tetrahedra aren't corrected for the bands' curvature.", "Another structure of this formula, one from the Materials Project in space group I4/mmm, lies 2 meV per atom below the crystal, which counts as a tie, and has nearly the same volume.", "The relaxed crystal is itself among the listed phases, one built by analogy.", "No moments survive from a start with parallel spins.", "It has no gap, as the valence and conduction bands overlap, by at least 0.23 eV.", "With spin–orbit coupling it has no gap, as the valence and conduction bands overlap by at least 0.06 eV. Without it there is none, as they overlap by at least 0.23 eV. The two overlaps come from different k-points, so a change in them needn't all be the coupling's.", "No value is given for the states at the Fermi level or the Sommerfeld coefficient, since the k-mesh may be too coarse for them."], "on_the_method": {"known_error": "On compounds with a large volume per atom in our tests, it missed measured formation enthalpies by 0.06 eV per atom and volumes by 1.7% on average. Its competing phases and elements may have used any of our builds. Put on one zero, their energies agreed within 0.13 meV per atom in nine of ten, but about one magnetic run in fifty ended in another state."}}, "run_times": {"relaxation_and_ground_state": ["The learned potential PET-MAD, first guess at the structure, which DFT may not use (16 atoms): 15 s on 4 vCPUs (AMD EPYC).", "r²SCAN+rVV10 single point, 2 runs (16 atoms): 31 s (64 k-points, light settings) and 39 s (25 k-points, spin-polarised) on 4 vCPUs (Intel Xeon).", "r²SCAN+rVV10 single point (16 atoms, 64 k-points, spin-polarised, light settings): 28 s on 16 vCPUs (Intel Xeon).", "r²SCAN+rVV10 relaxation, 2 runs (16 atoms): 46 s (216 k-points, 5 steps) and 56 s (80 k-points, 10 steps) on 16 vCPUs (Intel Xeon).", "r²SCAN+rVV10 single point with band energies, 3 runs (16 atoms, 98 k-points): from 12 s (bands at 17 k-points) to 34 s (bands at 97 k-points) on 16 vCPUs (Intel Xeon), summing to 71 s.", "r²SCAN+rVV10 single point with density of states (16 atoms, 50 k-points, 400-point k-mesh for the density of states): 43 s on 16 vCPUs (Intel Xeon).", "r²SCAN+rVV10+SOC single point with density of states (16 atoms, 50 k-points, 400-point k-mesh for the density of states): 66 s on 16 vCPUs (Intel Xeon).", "r²SCAN+rVV10+SOC single point with band energies (16 atoms, 50 k-points, bands at 14 k-points): 49 s on 16 vCPUs (Intel Xeon).", "Together these used 1.7 vCPU-hours."]}}